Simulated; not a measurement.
{"formula": "CrCoIrAl", "space_group": "F-43m", "property": "Mössbauer parameters", "of": {"nucleus": "193Ir"}, "method": {"name": "r²SCAN", "program": "dft", "known_error": "In our tests its isomer shifts missed 7 measured ones by 0.12 mm/s on average, of a range of 2.5, but none was in an alloy."}, "notes": ["The parameters are for atoms at rest. They are calculated with harder PAW data than usual. Velocities are for the γ ray of 73 keV.", "The hyperfine field rests on the calculated magnetic order, leaves out its orbital and dipolar parts, which can be as large, and isn't given as a value. It has hardly been tested at this nucleus, and may be several times off.", "The isomer shift is against Ir metal, from the density at the nucleus by a straight line that is fitted to the measured shifts of 7 sites. So few sites make the known error itself unsure, and five of them are complex ions, which we calculated in salts of our own choice.", "The values leave out spin–orbit coupling.", "The remaining notes are on the crystal's structure and ground state.", "r²SCAN puts the magnetic metals Cr, Fe and Co too low in energy beside many of their compounds, so one that has been made can seem unstable, most of all where that element is among its competing phases.", "r²SCAN can give a metal moments that are too large, or that the real one lacks, and can choose the wrong order."], "caution": "The crystal's structure or ground state is in some doubt; see the notes after the results.", "structure": {"cell": {"a": 5.876}, "sites": [["Cr", "4a", 0, 0, 0], ["Co", "4c", 0.25, 0.25, 0.25], ["Ir", "4d", 0.75, 0.75, 0.75], ["Al", "4b", 0.5, 0.5, 0.5]], "relaxed_in": "r²SCAN", "starting_structure": "a calculated one from the Open Quantum Materials Database"}, "values": {"sites": {"Ir": {"isomer_shift_mm_per_s": 1.09, "quadrupole_splitting_mm_per_s": 0, "contact_hyperfine_field_T": null}}}, "ground_state": {"method": "r²SCAN", "program": "dft", "energy_above_hull_meV_per_atom": 72, "magnetic_order": "ferromagnetic", "kind_of_order_is_decided_in_this_method": false}, "notes_on_the_results": {"notes": ["At Ir the calculation gives a contact hyperfine field of −37.2 T, counted as positive along the crystal's net spin moment.", "By Löwdin's projections, Ir's d orbitals hold 8.06 electrons. These counts move charge from anions to cations, so they compare only between sites with like neighbours, and to about 0.03 electron.", "The remaining notes are on the crystal's structure and ground state.", "The magnetic order is undecided, since the lowest states are too close to rank with confidence."]}, "run_times": {"this_property": ["r²SCAN single point with electric field gradients (4 atoms, 27×27×27 k-mesh, spin-polarised, 800 eV cutoff): 85 s on 16 vCPUs (AMD EPYC).", "r²SCAN single point with electric field gradients (4 atoms, 20×20×20 k-mesh, spin-polarised, 800 eV cutoff): 3.8 min on 4 vCPUs (Intel Xeon).", "r²SCAN single point (4 atoms, 16×16×16 k-mesh, spin-polarised): 79 s on 4 vCPUs (Intel Xeon).", "Together these used 43 vCPU-minutes."]}}